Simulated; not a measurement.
{"formula": "Sc2TiRh3", "space_group": "Cmmm", "property": "Bader charges", "method": {"name": "r²SCAN, with Bader's analysis of the density", "program": "our DFT code", "known_error": "In our tests on over 100 crystals, our DFT code's and VASP's mean charges of an element differed by 0.01 e in the median, and by about 0.3 e at most, in perchlorates, where our DFT code's match a calculation with all the electrons."}, "notes": ["Sites are numbered by element in the order of the structure's list, and are given only where an element's atoms differ by 0.05 e or more.", "A Bader charge is not an oxidation state: in a salt it's usually smaller, and in an alloy it also counts how the atoms share the space.", "Our own script averages the atoms' charges, and gives any maximum of the density on a bond between two like atoms of a non-metal or metalloid to those atoms.", "Electrons between the atoms, as in an electride, count as an atom's unless the density has a maximum there."], "structure": {"cell": {"a": 4.525, "b": 13.527, "c": 3.132}, "sites": [["Sc", "4i", 0, 0.3335, 0], ["Ti", "2a", 0, 0, 0], ["Rh", "2c", 0.5, 0, 0.5], ["Rh", "4j", 0, 0.1577, 0.5]], "relaxed_in": "r²SCAN", "starting_structure": "a calculated one from the Alexandria database"}, "values": {"mean_charges_e": {"Sc": 1.57, "Ti": 1.48, "Rh": -1.54}, "charges_of_unlike_sites_e": {"Rh1": -1.45, "Rh2": -1.58}, "mean_basin_volumes_Å3": {"Sc": 10.0, "Ti": 9.8, "Rh": 22.0}}, "ground_state": {"method": "r²SCAN", "program": "our DFT code", "energy_above_hull_meV_per_atom": 24, "magnetic_order": "none"}, "run_times": {"this_property": ["Our DFT code, r²SCAN single point with Bader charges (6 atoms, 936 k-points): 21 s on 4 vCPUs (AMD EPYC)."]}}